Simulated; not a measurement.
{"formula": "SrNbO2N", "space_group": "P4_2/mcm", "property": "spin–orbit splittings at the band edges", "method": {"name": "r²SCAN with spin–orbit coupling", "program": "dft", "known_error": "In our tests on 11 semiconductors with no atom heavier than tellurium, r²SCAN's split-off energies were typically 5% under the measured ones (in Carrier and Wei, arXiv:cond-mat/0403409), while its gaps are usually too narrow, and its spin splittings have had only one test against measurement (Sakano et al., arXiv:1205.3005)."}, "notes": ["The bands, and so the gap, were made self-consistent with spin–orbit coupling, with no atom moved.", "The crystal has an inversion, which with time reversal keeps every level twofold, so no band's spins are split."], "caution": "Some of these results are doubtful; see the notes after them.", "values": {"r²SCAN_gap_without_the_coupling_eV": 0.57, "r²SCAN_gap_with_the_coupling_eV": 0.53, "valence_top_at": "Γ", "conduction_bottom_at": "Γ", "valence_spin_splitting_meV": 0, "valence_spin_splitting_coefficient_α_eV_Å": 0, "conduction_spin_splitting_meV": 0, "conduction_spin_splitting_coefficient_α_eV_Å": 0}, "measured": ["Measured on SrNbO2N (perovskite, I4/mcm): band gap 1.8 eV (powder, UV-vis diffuse reflectance spectroscopy).", "Measured on SrNbO2N (alloy, I4/mcm): band gap 1.9 eV (optical absorption edge)."], "structure": {"cell": {"a": 5.707, "c": 8.077}, "sites": [["Sr", "2b", 0, 0, 0.25], ["Sr", "2d", 0.5, 0.5, 0.25], ["Nb", "4f", 0, 0.5, 0], ["O", "4e", 0, 0.5, 0.25], ["O", "4i", 0.2211, 0.2211, 0], ["N", "4j", 0.2755, 0.2755, 0.5]], "relaxed_in": "r²SCAN", "starting_structure": "a calculated one from the Open Quantum Materials Database"}, "ground_state": {"method": "r²SCAN", "program": "dft", "energy_above_hull_meV_per_atom": 71, "magnetic_order": "none"}, "notes_on_the_results": {"notes": ["Without the coupling, the conduction edge at Γ has three levels within 96 meV. With it, the second pair of levels there lies 43 meV higher than the first, and the third 159 meV higher. The closest fit to one threefold level has a split-off energy of 105 meV, with the reverse of the coupling's sign in p orbitals. That doesn't count as a value, since without the coupling another level lies only 204 meV beyond them, and may be among those pairs.", "Without the coupling, the valence edge isn't a threefold level that lies clear of the other bands, so it gets no split-off energy.", "The remaining notes are on the crystal's structure and ground state.", "The crystal lies 71 meV per atom above another structure of this formula, one from OQMD in space group Ima2.", "At its size, the gap in r²SCAN is typically 20 to 40% too narrow, by our tests, and can be under half the real one."]}, "run_times": {"this_property": ["r²SCAN+SOC single point with band energies (20 atoms, 64 k-points, with a search for the band edges over many further k-points): 16 s on 16 vCPUs (Intel Xeon)."]}}